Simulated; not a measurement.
{"formula": "SrCaRh4", "space_group": "F-43m", "property": "optical response and colour of a metal", "method": {"name": "r²SCAN", "program": "dft", "known_error": "In our tests on 21 metals, its reflectance near 633 nm missed the measured one by 4 percentage points in the median, but by 19 to 28 in copper, TiN and AuAl₂, and in an earlier test by 38 in VN."}, "notes": ["The spectrum is that of independent particles, without local fields or spin–orbit coupling. The free electrons' damping isn't calculated, but taken as 0.1 eV. The transitions between bands are smeared by 0.1 eV, and their lifetimes, which would smooth peaks and dips, are left out.", "A reflectance is a flat surface's at normal incidence, and the colour is that of its mirror reflection in daylight. They and ε are means over polarisations. The film is free-standing and has that mean ε, and the sunlight is AM1.5G. The sphere is far smaller than the wavelength, and a value for a range is a mean over photon energy.", "The lowest plasmon is taken as the first energy at which ε₁ rises through zero with an ε₂ under 2, or under 5 if that zero is sharp. The strongest peak of energy loss can lie far higher. Over 8 eV ε₁ often grazes zero, so the plasmon can be many eV wide, and another zero could have counted. Its energy hasn't been tested against measurement."], "values": {"unscreened_plasma_energy_of_free_electrons_eV": 4.58, "lowest_plasmon_eV": 9.67, "interband_onset_eV": null, "reflectance_percent": {"450 nm": 57, "550 nm": 71, "633 nm": 70, "650 nm": 71}, "permittivity_at_633_nm": {"ε1": -14, "ε2": 18}, "interband_ε2": {"0.5 eV": 61, "0.75 eV": 49, "1 eV": 62, "1.25 eV": 51, "1.5 eV": 38, "2 eV": 18, "3 eV": 9.2, "5 eV": 5.3}, "plasmonic_quality_−ε1/ε2_at_633_nm": 0.77, "colour_CIELAB": {"L*": 86, "a*": -3, "b*": 10, "C*": 10}, "sunlight_absorbed_by_an_opaque_piece_percent": 31, "daylight_through_a_10_nm_film_percent": 26, "absorption_of_a_small_sphere_in_water_um2_per_um3": {"400 to 700 nm": 20, "700 to 1350 nm": 2.9}, "mean_interband_ε2_from_800_to_2500_nm": 52}, "structure": {"cell": {"a": 7.6}, "sites": [["Sr", "4a", 0, 0, 0], ["Ca", "4c", 0.25, 0.25, 0.25], ["Rh", "16e", 0.6247, 0.6247, 0.6247]], "relaxed_in": "r²SCAN", "starting_structure": "a calculated one from the Alexandria database"}, "ground_state": {"method": "r²SCAN", "program": "dft", "energy_above_hull_meV_per_atom": 18, "magnetic_order": "none"}, "notes_on_the_results": {"notes": ["The mean ε₁ first rises through zero at 0.84 eV, but with an ε₂ of 55 that is too damped to count as a plasmon. The lowest zero that is sharp, or has little loss, is the plasmon at 9.67 eV.", "The mean ε₂ of the transitions between bands is already over 1 at 0.3 eV, the lowest energy that is looked at, so no onset is given. A clear window, in which it stays under 1 just above the plasmon, is looked for only where the plasmon lies under 5 eV.", "The absorption of a small sphere of it in water has no strong, clear peak between 0.5 and 5 eV, but rises to 100 μm² per μm³ by 5 eV. The sphere's plasmon needs ε₁ near −3.5 and a small ε₂."]}, "run_times": {"this_property": ["r²SCAN single point with independent-particle optics (6 atoms, 8×8×8 k-mesh, 109 bands, k·p interpolation between the k-points): 43 s on 4 vCPUs (AMD EPYC)."]}}